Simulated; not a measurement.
{"formula": "CaMgAuGa", "space_group": "Cmc2_1", "property": "relaxed structure and formation energy", "method": {"name": "r²SCAN", "program": "our DFT code", "known_error": "On alloys and other crystals with few anions or none in our tests, it missed measured formation enthalpies by 0.05 eV per atom and volumes by 1.5% on average. Its competing phases and elements may have used any of our builds. Put on one zero, their energies agreed within 0.13 meV per atom in nine of ten, but about one magnetic run in fifty ended in another state."}, "notes": ["A learned potential took the relaxation's first steps, and DFT finished it. No distortion of lower symmetry was looked for, except any that an order of spins or orbitals brings, so the crystal may be unstable against one.", "The values with spin–orbit coupling rest on a further run, with no atom moved. All the others leave it out. In our tests on six compounds, our DFT code and VASP differed by 0.01 eV per atom on average in the coupling's effect on the formation energy.", "The hull is built from a list of measured and predicted phases of these elements, in the same method. Most of those were relaxed by a learned potential and then loosely by DFT, which in a few left the potential's cell as it was.", "In our tests the cohesive energies of 22 transition metals missed by 0.4 eV per atom on average, and a compound carries its elements' errors in proportion.", "The states at the Fermi level are averaged over about 0.1 eV.", "The formation energy is relative to fcc Ca, hcp Mg, fcc Au and α-Ga.", "Our list of phases has no other structure of this formula, so none was compared."], "values": {"formation_energy_eV_per_atom": -0.595, "energy_above_hull_meV_per_atom": 49, "cohesive_energy_eV_per_atom": 3.11, "band_gap_eV": 0.0, "states_at_fermi_level_per_eV_per_atom": 0.39, "unenhanced_sommerfeld_coefficient_mJ_per_K2_per_mol_of_atoms": 0.92, "density_g_per_cm3": 6.43, "volume_Å3_per_atom": 21.38, "magnetic_order": "none", "formation_energy_with_spin_orbit_eV_per_atom": -0.613, "band_gap_with_spin_orbit_eV": 0.0, "states_at_fermi_level_with_spin_orbit_per_eV_per_atom": 0.39, "dimensions_of_bonding": 3, "is_polar": true, "nearest_neighbours_Å": {"Au–Ga": 2.68, "Mg–Au": 2.71, "Ca–Au": 2.95}, "neighbours": {"Ca": "3 Au (1 at 2.95 and 2 at 3.12 Å), 5 Ga (2 at 3.23, 1 at 3.31 and 2 at 3.49 Å) and 5 Mg (1 at 3.24, 2 at 3.35 and 2 at 3.40 Å)", "Mg": "3 Au (1 at 2.71 and 2 at 2.75 Å), 4 Ga (1 at 2.91, 1 at 3.09 and 2 at 3.21 Å) and 5 Ca (1 at 3.24, 2 at 3.35 and 2 at 3.40 Å)", "Au": "3 Ga (1 at 2.68 and 2 at 2.76 Å), 3 Mg (1 at 2.71 and 2 at 2.75 Å) and 3 Ca (1 at 2.95 and 2 at 3.12 Å)", "Ga": "3 Au (1 at 2.68 and 2 at 2.76 Å), 4 Mg (1 at 2.91, 1 at 3.09 and 2 at 3.21 Å) and 5 Ca (2 at 3.23, 1 at 3.31 and 2 at 3.49 Å)"}, "lowest_mixture_of_other_formulas": [{"formula": "Ca2Mg12Au7", "space_group": "P-6", "share_of_atoms": 0.35, "formation_energy_eV_per_atom": -0.562, "structure_is_from": "Alexandria"}, {"formula": "CaGa2", "space_group": "P6_3/mmc", "share_of_atoms": 0.25, "formation_energy_eV_per_atom": -0.601, "structure_is_from": "the Materials Project"}, {"formula": "CaAuGa", "space_group": "Imm2", "share_of_atoms": 0.25, "formation_energy_eV_per_atom": -0.776, "structure_is_by_analogy": true}, {"formula": "CaMgAu", "space_group": "Pnma", "share_of_atoms": 0.15, "formation_energy_eV_per_atom": -0.685, "structure_is_from": "OQMD"}], "energy_above_that_mixture_meV_per_atom": 49}, "structure": {"cell": {"a": 4.444, "b": 10.262, "c": 7.5}, "sites": [["Ca", "4a", 0, 0.0691, 0], ["Mg", "4a", 0, 0.3559, 0.1814], ["Au", "4a", 0, 0.2182, 0.4895], ["Ga", "4a", 0, 0.3544, 0.794]], "relaxed_in": "r²SCAN", "before_relaxation": {"source": "a calculated one from the Open Quantum Materials Database", "space_group": "Cmc2_1", "cell": {"a": 4.497, "b": 10.313, "c": 7.539}, "sites": [["Ca", "4a", 0, 0.0719, 0], ["Mg", "4a", 0, 0.3597, 0.1817], ["Au", "4a", 0, 0.2172, 0.4894], ["Ga", "4a", 0, 0.3583, 0.7941]]}}, "notes_on_the_results": {"notes": ["The CaAuGa in the mixture lies 7 meV per atom below a measured form, which is in space group Pnma (COD 1510615).", "No moments survive from a start with parallel spins."]}, "run_times": {"relaxation_and_ground_state": ["The learned potential PET-MAD, first guess at the structure, which DFT may not use (8 atoms): 19 s on 4 vCPUs (AMD EPYC).", "Our DFT code, r²SCAN single point, 4 runs (8 atoms): from 13 s (240 k-points, light settings) to 28 s (240 k-points, spin-polarised, light settings) on 4 vCPUs (AMD EPYC), summing to 86 s.", "Our DFT code, r²SCAN relaxation (8 atoms, 240 k-points, 5 steps): 12 s on 16 vCPUs (AMD EPYC).", "Our DFT code, r²SCAN single point with band energies (8 atoms, 288 k-points, bands at 244 k-points): 18 s on 16 vCPUs (AMD EPYC).", "Our DFT code, r²SCAN single point with density of states (8 atoms, 108 k-points, 864-point k-mesh for the density of states): 29 s on 4 vCPUs (AMD EPYC).", "Our DFT code, r²SCAN+SOC single point with density of states (8 atoms, 108 k-points, 864-point k-mesh for the density of states): 32 s on 16 vCPUs (AMD EPYC).", "Together these used 25 vCPU-minutes."]}}